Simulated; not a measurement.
{"formula": "Cr2Pd6Au", "space_group": "Fmmm", "property": "orbital make-up of the electronic states", "method": {"name": "r²SCAN, with Löwdin's projections of the states", "program": "our DFT code", "known_error": "In our tests on 61 crystals, our DFT code and VASP agreed within 0.05 eV on a centre and 1 point on a share nine times in ten, but another choice of orbitals often changes a share by 10 to 60% of itself, and typically moves a centre by 0.1 eV, or by 0.3 for an early metal's d and 0.7 for a metal's p."}, "notes": ["Our DFT code projects the states on free atoms' orbitals, made orthogonal by Löwdin's method, and our own script averages over energy, so counts and shares are approximate.", "A shell's centre is the mean energy of the middle 80% of its filled states, over all its element's atoms, and its marks are the means around their 10% and 90% points. Its count includes its share of the bonds, so a formally empty shell has one too.", "Energies are from the Fermi level, and states are counted down to −12 eV, or −17 for Cr 3d. A shell may have gaps between its marks, so its centre is a mean and needn't be a level. Weight in a distant band can pull a mark far out, and the centre too.", "Densities of states are of both spins, and are converged to about 5%, except beside narrow peaks and in dips. Those at the Fermi level are averaged over about 0.1 eV, so beside a steep edge they take in its tail.", "The rest of the states lies in shells that aren't named, such as most elements' outer s, or in no orbital, as between the atoms. Most metals' empty p shells aren't projected on, so their neighbours' counts and shares take in part of that weight.", "These states are calculated without spin–orbit coupling, which would split Au 5d.", "The remaining notes are on the crystal's structure and ground state.", "r²SCAN puts the magnetic metals Cr, Fe and Co too low in energy beside many of their compounds, so one that has been made can seem unstable, most of all where that element is among its competing phases.", "r²SCAN can give a metal moments that are too large, or that the real one lacks, and can choose the wrong order."], "values": {"filled_shells": {"Cr 3d": {"electrons_per_atom": 4.8, "centre_eV": -1.82, "lower_mark_eV": -4.3, "upper_mark_eV": -0.4}, "Pd 4d": {"electrons_per_atom": 9.3, "centre_eV": -2.68, "lower_mark_eV": -4.7, "upper_mark_eV": -0.8}, "Au 5d": {"electrons_per_atom": 9.7, "centre_eV": -4.64, "lower_mark_eV": -5.7, "upper_mark_eV": -1.7}}, "states_at_the_fermi_level_per_eV_per_atom": 0.92, "mean_states_per_eV_per_atom_in_ranges_from_the_fermi_level": {"−1.5 to 0 eV": 1.47, "−0.3 to 0 eV": 1.09, "0 to 0.3 eV": 0.77, "0 to 1.5 eV": 0.42}, "shares_at_the_fermi_level_percent": {"Pd 4d": 56, "Cr 3d": 32, "Au 5d": 3, "the rest": 9}, "states_at_the_fermi_level_per_eV_per_atom_of_its_element": {"Cr 3d": 1.31, "Pd 4d": 0.77, "Au 5d": 0.25}}, "structure": {"cell": {"a": 3.971, "b": 11.453, "c": 11.895}, "sites": [["Cr", "8i", 0, 0, 0.3332], ["Pd", "8h", 0, 0.3333, 0], ["Pd", "16m", 0, 0.1624, 0.1694], ["Au", "4a", 0, 0, 0]], "relaxed_in": "r²SCAN", "starting_structure": "a calculated one from the Alexandria database"}, "ground_state": {"method": "r²SCAN", "program": "our DFT code", "energy_above_hull_meV_per_atom": 19, "magnetic_order": "antiferromagnetic"}, "notes_on_the_results": {"notes": ["Within 1.5 eV of the Fermi level the density of states, per eV and atom and averaged over about 0.1 eV, is highest (1.86) at −1.15 eV. Within 1.5 eV of the Fermi level it is lowest (0.23) at +1.30 eV."]}, "run_times": {"this_property": ["Our DFT code, r²SCAN single point with density of states (18 atoms, 225 k-points, 1,088-point k-mesh for the density of states, spin-polarised): 81 s on 16 vCPUs (AMD EPYC)."]}}